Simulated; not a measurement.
{"formula": "C14H8Ag2N8", "space_group": "P-1", "property": "orbital make-up of the electronic states", "method": {"name": "r²SCAN+rVV10, with Löwdin's projections of the states", "program": "our DFT code", "known_error": "In our tests on 61 crystals, our DFT code and VASP agreed within 0.05 eV on a centre and 1 point on a share nine times in ten, but another choice of orbitals often changes a share by 10 to 60% of itself, and typically moves a centre by 0.1 eV, or by 0.3 for an early metal's d and 0.7 for a metal's p."}, "notes": ["Our DFT code projects the states on free atoms' orbitals, made orthogonal by Löwdin's method, and our own script averages over energy, so counts and shares are approximate.", "A shell's centre is the mean energy of the middle 80% of its filled states, over all its element's atoms, and its marks are the means around their 10% and 90% points. Its count includes its share of the bonds, so a formally empty shell has one too.", "Energies are from the valence-band top, and states are counted down to −12 eV. A shell may have gaps between its marks, so its centre is a mean and needn't be a level. Weight in a distant band can pull a mark far out, and the centre too.", "The shares of the highest filled and the lowest empty state are means over any states that are degenerate with them. Those within 0.3 eV can differ, since a flatter band nearby can outweigh that state.", "The rest of the states lies in shells that aren't named, such as most elements' outer s, or in no orbital, as between the atoms. Most metals' empty p shells aren't projected on, so their neighbours' counts and shares take in part of that weight.", "The remaining notes are on the crystal's structure and ground state.", "The gap in r²SCAN+rVV10 is typically 20 to 30% too narrow, by our tests."], "caution": "Some of these results are doubtful; see the notes after them.", "structure": {"cell": {"a": 5.914, "b": 7.44, "c": 8.014, "alpha": 87.75, "beta": 84.53, "gamma": 80.66}, "sites": [["Ag", "2i", 0.1743, 0.1005, 0.3969], ["C", "2i", 0.0232, 0.4583, 0.9171], ["C", "2i", 0.0976, 0.6197, 0.3455], ["C", "2i", 0.1453, 0.5285, 0.1959], ["C", "2i", 0.2389, 0.3605, 0.8654], ["C", "2i", 0.2744, 0.2762, 0.7126], ["C", "2i", 0.2606, 0.9132, 0.0288], ["C", "2i", 0.3188, 0.8368, 0.7489], ["N", "2i", 0.108, 0.282, 0.609], ["N", "2i", 0.222, 0.9946, 0.153], ["N", "2i", 0.3358, 0.849, 0.6017], ["N", "2i", 0.3098, 0.8015, 0.9075], ["H", "2i", 0.2281, 0.6172, 0.4321], ["H", "2i", 0.3161, 0.4525, 0.1681], ["H", "2i", 0.3797, 0.3458, 0.944], ["H", "2i", 0.4401, 0.199, 0.6706]], "relaxed_in": "r²SCAN+rVV10", "starting_structure": "a measured one from the Crystallography Open Database"}, "values": {"filled_shells": {"Ag 4d": {"electrons_per_atom": 9.8, "centre_eV": -2.01, "lower_mark_eV": -3.9, "upper_mark_eV": -0.7}, "C 2p": {"electrons_per_atom": 2.5, "centre_eV": -5.19, "lower_mark_eV": -9.3, "upper_mark_eV": -1.8}, "N 2p": {"electrons_per_atom": 3.6, "centre_eV": -4.03, "lower_mark_eV": -7.6, "upper_mark_eV": -0.9}, "H 1s": {"electrons_per_atom": 0.7, "centre_eV": -6.43, "lower_mark_eV": -10.3, "upper_mark_eV": -3.6}}, "shares_within_0.3_eV_of_the_valence_band_top_percent": {"Ag 4d": 48, "N 2p": 32, "C 2p": 6, "H 1s": 1, "the rest": 13}, "shares_within_0.3_eV_of_the_conduction_band_bottom_percent": {"C 2p": 68, "N 2p": 26, "Ag 4d": 2, "the rest": 4}, "shares_of_the_highest_filled_state_percent": {"Ag 4d": 49, "N 2p": 33, "C 2p": 6, "H 1s": 1, "the rest": 11}, "shares_of_the_lowest_empty_state_percent": {"C 2p": 68, "N 2p": 25, "Ag 4d": 2, "the rest": 5}}, "ground_state": {"method": "r²SCAN+rVV10", "program": "our DFT code", "energy_above_hull_meV_per_atom": 308, "magnetic_order": "none"}, "notes_on_the_results": {"notes": ["What a shell has below the lowest energy that is counted, as in the 2s bands of N, O and F, is left out, so its count can be short. That limit may run through a band here, so the marks and centres of H 1s may depend on it.", "The remaining notes are on the crystal's structure and ground state.", "Its volume ends 8% smaller than in the measured structure from which it began. The calculation leaves out thermal and zero-point expansion."]}, "run_times": {"this_property": ["Our DFT code, r²SCAN+rVV10 single point with density of states (32 atoms, 80 k-points, 560-point k-mesh for the density of states): 79 s on 16 vCPUs (AMD EPYC)."]}}